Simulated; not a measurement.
{"formula": "C8H20NiO4P2S4", "space_group": "P2_1/c", "property": "effective masses", "method": {"name": "r²SCAN+rVV10 without spin–orbit coupling or phonons, as the bare bands' conductivity masses, averaged over each edge's carriers at 300 K", "program": "The DFT code and BoltzTraP2 26.3.1"}, "notes": ["A carrier's mass is the harmonic mean over directions.", "The distance to the next band is the least at one k-point, among the states within 0.1 eV of the edge.", "A density-of-states mass gives the effective density of states at 300 K, and can lie under the conductivity mass where a band isn't parabolic.", "Values are capped at 50 mₑ. A heavier mass is only rough, and the interpolation's noise can make it far too light.", "Coordinates of k are in the reciprocal axes of the conventional cell."], "caution": "Some of these results are doubtful; see the notes after them.", "structure": {"cell": {"a": 10.094, "b": 9.81, "c": 8.712, "beta": 104.54}, "sites": [["Ni", "2a", 0, 0, 0], ["H", "4e", 0.0948, 0.0638, 0.569], ["H", "4e", 0.1455, 0.608, 0.12], ["H", "4e", 0.178, 0.5468, 0.8514], ["H", "4e", 0.2855, 0.0899, 0.4379], ["H", "4e", 0.3369, 0.5817, 0.9868], ["H", "4e", 0.3093, 0.1856, 0.1844], ["H", "4e", 0.3875, 0.7066, 0.3172], ["H", "4e", 0.4282, 0.0477, 0.2208], ["H", "4e", 0.461, 0.7321, 0.6659], ["H", "4e", 0.4916, 0.1579, 0.6443], ["C", "4e", 0.1806, 0.5074, 0.0932], ["C", "4e", 0.2502, 0.5117, 0.9597], ["C", "4e", 0.4036, 0.1458, 0.1612], ["C", "4e", 0.481, 0.7462, 0.2924], ["P", "4e", 0.2393, 0.0575, 0.8957], ["O", "4e", 0.2807, 0.0414, 0.7335], ["O", "4e", 0.3794, 0.1211, 0.9913], ["S", "4e", 0.0753, 0.1751, 0.8844], ["S", "4e", 0.185, 0.6152, 0.4849]], "relaxed_in": "r²SCAN+rVV10", "starting_structure": "a measured one from the Crystallography Open Database"}, "values": {"electron_mass_mₑ": 34, "electron_masses_by_direction_mₑ": {"along b": 14, "at 3° from [10−1]": "over 50", "at 6° from [101]": "over 50"}, "electron_density_of_states_mass_mₑ": 20, "effective_density_of_conduction_states_at_300_K_per_cm3": 2.2e+21, "conduction_bottom_at": "near k = (0.06, 0.39, 0.04)", "distance_to_the_next_conduction_band_eV": 0.0, "hole_mass_mₑ": 27, "hole_masses_by_direction_mₑ": {"along b": 16, "along c": 21, "normal to the bc plane": "over 50"}, "hole_density_of_states_mass_mₑ": 12, "effective_density_of_valence_states_at_300_K_per_cm3": 1.1e+21, "valence_top_at": "Γ", "distance_to_the_next_valence_band_eV": 0.0}, "ground_state": {"method": "r²SCAN+rVV10", "program": "dft", "energy_above_hull_meV_per_atom": 96, "magnetic_order": "none"}, "notes_on_the_results": {"notes": ["Electrons, whose edge lies at a point near k = (0.06, 0.39, 0.04): 13.8 mₑ along b, 86 at 3° from [10−1] and 280 at 6° from [101], with a harmonic mean of 34.3. Their density-of-states mass, with all bands and valleys, is 19.7 mₑ. At the edge's own wavevector, the next band lies 0.02 eV higher. Among the states within 0.1 eV of the edge, that vertical distance falls to zero.", "Holes, whose edge lies at Γ: 16.5 mₑ along b, 20.6 along c and 620 normal to the bc plane, with a harmonic mean of 27.1. Their density-of-states mass, with all bands and valleys, is 12.2 mₑ. At the edge's own wavevector, the next band lies 0.09 eV lower. Among the states within 0.1 eV of the edge, that vertical distance falls to zero.", "The gap of these bands, 1.65 eV, is well under HSE06's with spin–orbit coupling, 3.50, so their edges may be other states than the real ones, or have other shapes.", "The remaining notes are on the crystal's structure and ground state.", "Its volume ends 9% smaller than in the measured structure from which it began. The calculation leaves out thermal and zero-point expansion.", "In our tests on crystals of molecules, so narrow a gap in r²SCAN+rVV10 was typically 40 to 50% narrower than HSE06's."], "on_the_method": {"known_error": "We have no test on crystals of molecules or on bands as narrow as its electrons' and holes', whose masses depend strongly on the functional, and whose real carriers often hop as small polarons."}}, "run_times": {"this_property": ["r²SCAN+rVV10 single point with band energies, 5 runs (78 atoms, 12 k-points): from 13 s (bands at 1 k-point) to 3.6 min (bands at 320 k-points) on 16 vCPUs (Intel Xeon), summing to 8.4 min.", "BoltzTraP2, band interpolation and Boltzmann transport (78 atoms, 8 bands, 75 irreducible k-points): 3 s on 4 vCPUs (AMD EPYC).", "Together these used 2.2 vCPU-hours."]}}